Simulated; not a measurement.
{"formula": "Hf(AsO4)F", "space_group": "C2/m", "property": "large polarons", "method": {"name": "r²SCAN, by Fröhlich's model and Feynman's solution of it, from the band masses, the Born charges and the vibrations at Γ", "program": "dft", "known_error": "In our tests on six simple semiconductors and halides, the electrons' coupling lay within 20% of the value that follows from measurements in five (listed by Devreese, arXiv:cond-mat/0004497) and was half of it in CuCl (whose measured phonon we took from memory), and holes, edges of d or f bands and compounds of Pb, Bi or Po weren't tested."}, "notes": ["Spin–orbit coupling is left out. Where an edge is made of the levels of Hf or As, other than s levels, it can change that carrier's mass severalfold, and the other values change with the mass.", "Masses are in electron masses, at the polar phonons' energy from each band edge, and α is the Fröhlich coupling. The model leaves out short-range forces, which can trap a carrier whatever its α.", "Here k is in the reciprocal vectors of the cell that is given.", "The remaining notes are on the crystal's structure and ground state.", "The gap in r²SCAN is typically 20 to 30% too narrow, by our tests."], "structure": {"cell": {"a": 8.796, "b": 6.658, "c": 6.416, "beta": 107.49}, "sites": [["Hf", "4i", 0.2153, 0, 0.1179], ["As", "4i", 0.3503, 0, 0.7064], ["O", "4i", 0.2308, 0, 0.4533], ["O", "4i", 0.4565, 0, 0.2644], ["O", "8j", 0.1962, 0.3142, 0.1401], ["F", "4i", 0.0239, 0, 0.8335]], "relaxed_in": "r²SCAN", "starting_structure": "a calculated one from the Alexandria database"}, "values": {"electron_frohlich_coupling": null, "electron_polaron_binding_meV": null, "electron_polaron_mass_m_e": null, "hole_frohlich_coupling": 8.61, "hole_polaron_binding_meV": null, "hole_polaron_mass_m_e": null, "mean_longitudinal_polar_phonon_meV": 64}, "ground_state": {"method": "r²SCAN", "program": "dft", "energy_above_hull_meV_per_atom": 0, "magnetic_order": "none"}, "notes_on_the_results": {"notes": ["ε∞ is 3.35 and ε₀ is 11.5, and 1/ε∞ − 1/ε₀, as a mean over directions, is 0.212. The longitudinal polar modes that screen most lie between 32 and 126 meV. One mean stands for them only roughly.", "Electrons, at Γ: the conductivity mass is 1.3, and α uses ⟨√m⟩² = 1.0. Summed over the polar modes, α is 3.24, and with a mean phonon of 64 meV the length √(ħ/2mω) is 7.7 Å. The polaron is bound by 215 meV, and its mass is 2.7. With the band's anisotropy, the coupling adds to the polaron's mass, to first order, as α = 3.57 would in a round band. By direction and band, the masses run from about 0.68 to 3.6 or more, so one mass stands for them only roughly. The band is no ellipsoid, and by a rough estimate its warping could change the polaron's mass by a tenth to a fifth. None of these numbers for the electrons counts as a value, since in r²SCAN another valley at the zone-boundary point k = (1, 0, 0), or a flat stretch of the band, lies within 0.05 eV of their edge, and the model leaves that out.", "Holes, at a point near k = (0.33, 0.58, −0.13): the conductivity mass is 7.3, and α uses ⟨√m⟩² = 7.2. Summed over the polar modes, α is 8.61, and with a mean phonon of 64 meV the length √(ħ/2mω) is 2.9 Å. The polaron is bound by 686 meV, and its mass is 490. With the band's anisotropy, the coupling adds to the polaron's mass, to first order, as α = 10.72 would in a round band. By direction and band, the masses run from about 2.5 to 18 or more, so one mass stands for them only roughly. The polaron's binding and mass count as no value, since so strongly coupled a carrier may well trap itself and hop, which a large polaron's model doesn't describe. Many carriers would lie further from the edge than the band was followed, so the conductivity mass and the polaron's mass are rough.", "Each band within 0.12 eV of an edge is calculated out to 0.4 Å⁻¹ from it, and interpolated smoothly between the calculated directions. The conductivity mass is from the carriers' mean squared speed in those bands, by Boltzmann's weights. Their kT is set to two fifths of the phonons' energy, so that a parabolic band's current would be carried at that energy.", "For the coupling and the range of masses, a band is taken as a parabola in each direction, which understates α and the polaron's mass where it flattens further out. Where it doesn't reach the phonons' energy, the parabola is fitted where it comes nearest to that, and is rough. In the coupling, a split-off band counts by its Boltzmann factor at 300 K, or is left out if it's over 0.04 eV away and flat in some direction. A polaron's mass is the conductivity mass times the factor that Feynman's whole solution gives for the ellipsoid that best fits its band."]}, "run_times": {"this_property": ["r²SCAN DFPT Γ-point phonons, permittivity and Born charges with their ground state (14 atoms, 48 k-points, further k-points of its own for the field's response): 20 s on 16 vCPUs (Intel Xeon).", "r²SCAN single point with band energies, 2 runs (14 atoms, 48 k-points): 7 s (bands at 393 k-points) and 9 s (bands at 105 k-points) on 16 vCPUs.", "r²SCAN single point with band energies, 4 runs (14 atoms, 48 k-points): from 9 s (bands at 1 k-point) to 13 s (bands at 20 k-points) on 4 vCPUs (AMD EPYC), summing to 46 s.", "Together these used 13 vCPU-minutes."]}}